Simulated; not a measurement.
{"formula": "V5MnSi2", "space_group": "P-4m2", "property": "relaxed structure and formation energy", "method": {"name": "r²SCAN", "program": "dft", "known_error": "On magnetic metals in our tests, it missed measured formation enthalpies by 0.08 eV per atom and volumes by 2% on average. Its competing phases and elements may have used any of our builds. Put on one zero, their energies agreed within 0.13 meV per atom in nine of ten, but about one magnetic run in fifty ended in another state."}, "notes": ["A learned potential took the relaxation's first steps, and DFT finished it. No distortion of lower symmetry was looked for, except any that an order of spins or orbitals brings, so the crystal may be unstable against one.", "The hull is built from a list of measured and predicted phases of these elements, in the same method. Most of those were relaxed by a learned potential and then loosely by DFT, which in a few left the potential's cell as it was.", "In our tests the cohesive energies of 22 transition metals missed by 0.4 eV per atom on average, and a compound carries its elements' errors in proportion.", "The states at the Fermi level are averaged over about 0.1 eV.", "A label such as V1 counts that element's sites, in the structure's order.", "The formation energy is relative to bcc V, antiferromagnetic δ-Mn (lower in r²SCAN than its usual form) and diamond Si.", "Our list of phases has no other structure of this formula, so none was compared.", "r²SCAN can give a metal moments that are too large, or that the real one lacks, and can choose the wrong order."], "caution": "Some of these results are doubtful; see the notes after them.", "structure": {"cell": {"a": 4.628, "c": 4.64}, "sites": [["V", "1a", 0, 0, 0], ["V", "4k", 0.2514, 0.5, 0.25], ["Mn", "1d", 0, 0, 0.5], ["Si", "2g", 0, 0.5, 0.7524]], "relaxed_in": "r²SCAN", "before_relaxation": {"source": "a guess, made by putting other elements into another crystal's structure, and relaxing or resizing it with learned potentials", "space_group": "P-4m2", "cell": {"a": 4.625, "c": 4.63}, "sites": [["V", "1a", 0, 0, 0], ["V", "4k", 0.2516, 0.5, 0.2478], ["Mn", "1d", 0, 0, 0.5], ["Si", "2g", 0, 0.5, 0.7473]]}}, "values": {"formation_energy_eV_per_atom": -0.513, "energy_above_hull_meV_per_atom": 0, "cohesive_energy_eV_per_atom": 5.0, "band_gap_eV": 0.0, "states_at_fermi_level_per_eV_per_atom": 0.5, "unenhanced_sommerfeld_coefficient_mJ_per_K2_per_mol_of_atoms": 1.19, "density_g_per_cm3": 6.11, "volume_Å3_per_atom": 12.42, "magnetic_order": "antiferromagnetic", "kind_of_order_is_decided_in_this_method": false, "net_moment_μB_per_formula_unit": 0.0, "dimensions_of_bonding": 3, "is_polar": false, "nearest_neighbours_Å": {"V–V": 2.3, "V–Mn": 2.32, "V–Si": 2.58}, "neighbours": {"V1": "2 Mn at 2.32 Å (180° apart), 4 Si at 2.58 Å and 8 V at 2.84 Å", "V2": "8 V (2 at 2.30 to 2.33 and 6 at 2.83 to 2.84 Å), 4 Si (2 at 2.58, 1 at 2.59 and 1 at 2.61 Å) and 2 Mn at 2.84 Å", "Mn": "10 V (2 at 2.32 and 8 at 2.84 Å) and 4 Si at 2.59 Å", "Si": "10 V (6 at 2.58, 2 at 2.59 and 2 at 2.61 Å) and 2 Mn at 2.59 Å [icosahedron]"}, "shortest_distances_of_other_pairs_Å": {"Si–Si": 4.0}, "lowest_mixture_of_other_formulas": [{"formula": "V5Si3", "space_group": "I4/mcm", "share_of_atoms": 0.5, "formation_energy_eV_per_atom": -0.622, "structure_is_from": "the Materials Project"}, {"formula": "VMn", "space_group": "Pm-3m", "share_of_atoms": 0.25, "formation_energy_eV_per_atom": -0.224, "structure_is_from": "the Materials Project"}, {"formula": "V3Si", "space_group": "Pm-3n", "share_of_atoms": 0.25, "formation_energy_eV_per_atom": -0.509, "structure_is_from": "the Materials Project"}], "energy_above_that_mixture_meV_per_atom": -18}, "notes_on_the_results": {"notes": ["The relaxed crystal is itself among the listed phases, one built by analogy with a form of V₅CrSi₂.", "The magnetic order is undecided, since the lowest states are too close to rank with confidence."]}, "run_times": {"relaxation_and_ground_state": ["The learned potential PET-OMat, first guess at the structure, which DFT may not use (8 atoms): 14 s on 4 vCPUs (AMD EPYC).", "r²SCAN single point, 3 runs (8 atoms, spin-polarised): from 29 s (5×5×5 k-mesh) to 48 s (288 k-points, light settings) on 4 vCPUs (AMD EPYC), summing to 1.9 min.", "r²SCAN relaxation, 2 runs (8 atoms, spin-polarised): 11 s (360 k-points, 5 steps) and 16 s (320 k-points, 7 steps) on 16 vCPUs (AMD EPYC).", "r²SCAN single point, 13 runs (8 atoms): from 9 s (320 k-points, light settings) to 31 s (864 k-points, spin-polarised) on 4 vCPUs (AMD EPYC), summing to 3.5 min.", "r²SCAN single point, 14 runs (16 atoms, spin-polarised): from 7 s (160 k-points, light settings) to 26 s (200 k-points, light settings) on 16 vCPUs (AMD EPYC), summing to 3.4 min.", "r²SCAN single point with band energies (16 atoms, 432 k-points, bands at 128 k-points, spin-polarised): 43 s on 16 vCPUs (AMD EPYC).", "Together these used 96 vCPU-minutes."]}}